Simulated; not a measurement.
{"material": "Ir(001) on Mo₂N(101) (anti-anatase structure)", "family": "metal films on ceramics with which they would react", "design": {"metal": "Ir(001)", "substrate": "Mo2N(101)"}, "interface": "Ir(001) on Mo₂N(101) (anti-anatase structure)", "metal_structure": "fcc", "model": "A clean film on a clean face, at 0 K. It is strained to a common cell with at least six of its atoms to a layer, and never to a smaller one or a multiple of that, even where the two lattices match, so it usually meets the face at many different sites. The work of adhesion is the work to part them, or twice the metal's surface energy if that is less. The contact angle follows from it by the Young–Dupré equation.", "method": "r²SCAN+rVV10 with PAW at 450 eV, in the DFT code. The learned potential PET-MAD searched for the face's reconstruction and the film's placing, and DFT relaxed the lowest that it found, with the ceramic's lower half held and the film's outer layers rigid. There is no dipole correction. Each material's crystal and surface energy, and an insulator's band edges, were calculated once beforehand, and aren't among this design's timed runs.", "check_against_measurements": {"summary": "This method failed its check. On 45 pairs that would react, changes in the work of adhesion were 1.3 J/m² from those of liquid drops, mostly read at second hand, where 0.45 was allowed and predicting none gives 0.94. Under half of the large changes had the right sign. The drops' works were divided by 0.78, for temperature. A real drop lies on the products of its reaction, while this film lies on the unreacted crystal. The angle was not scored, and the height and any barrier are unchecked.", "properties": {}}, "caution": "Some of these results are doubtful; see the notes after them.", "work_of_adhesion_J_per_m2": 4.68, "work_to_part_J_per_m2": 4.68, "work_to_part_before_sides_relax_J_per_m2": 5.73, "work_to_part_by_PET_MAD_J_per_m2": 3.7, "given_back_as_sides_relax_J_per_m2": {"film": 0.47, "ceramic": 0.58}, "contact_angle_degrees": 72, "metal_surface_energy_J_per_m2": 3.55, "ceramic_surface_energy_mean_of_both_faces_J_per_m2": 2.63, "first_layer_above_highest_ceramic_atom_angstrom": 1.61, "first_layer_to_nearest_ceramic_atom": {"Ir–Mo": {"least_angstrom": 2.41, "mean_angstrom": 2.62, "film_atoms": 10, "film_atoms_near_the_least": 9, "near_means_within_angstrom": 0.35}, "Ir–N": {"least_angstrom": 1.94, "mean_angstrom": 2.56, "film_atoms": 10, "film_atoms_near_the_least": 5, "near_means_within_angstrom": 0.35}}, "in_the_top_angstrom_of_a_cell_of_the_bare_face": "1 N and 1 Mo", "area_angstrom2": 76.2, "film_principal_strains": [0.0319, 0.0049], "angle_as_laid_between_film_shortest_in_plane_bond_and_face_shortest_repeat_degrees": 9.2, "k_mesh": [3, 3, 1], "crystals": ["Mo₂N is indexed in I41/amd, with a = 4.248 Å, c = 7.903 Å, as DFT relaxed it. It started from the Crystallography Open Database's entry 1541975, which PET-MAD relaxed first."], "structure_relaxed_by_PET_MAD": {"cell_angstrom": [[-6.781, -3.839, 0.0], [6.292, -7.678, 0.0], [0.0, 0.0, 28.681]], "elements": ["Mo", "Mo", "Mo", "Mo", "N", "N", "N", "N", "N", "N", "N", "N", "Mo", "Mo", "Mo", "Mo", "Mo", "Mo", "Mo", "Mo", "Mo", "Mo", "Mo", "Mo", "Mo", "Mo", "Mo", "Mo", "N", "N", "N", "N", "N", "N", "N", "N", "Mo", "Mo", "Mo", "Mo", "Mo", "Mo", "Mo", "Mo", "Mo", "Mo", "Mo", "Mo", "Mo", "Mo", "Mo", "Mo", "N", "N", "N", "N", "N", "N", "N", "N", "Mo", "Mo", "Mo", "Mo", "Mo", "Mo", "Mo", "Mo", "Mo", "Mo", "Mo", "Mo", "Ir", "Ir", "Ir", "Ir", "Ir", "Ir", "Ir", "Ir", "Ir", "Ir", "Ir", "Ir", "Ir", "Ir", "Ir", "Ir", "Ir", "Ir", "Ir", "Ir", "Ir", "Ir", "Ir", "Ir", "Ir", "Ir", "Ir", "Ir", "Ir", "Ir", "Ir", "Ir", "Ir", "Ir", "Ir", "Ir", "Ir", "Ir", "Ir", "Ir"], "positions_angstrom": [[0.931, -7.499, 5.693], [2.749, -3.659, 5.693], [-2.215, -3.659, 5.693], [5.895, -7.499, 5.693], [1.841, -5.582, 5.5], [-3.122, -5.582, 5.5], [-1.305, -1.743, 5.5], [0.024, -9.421, 5.5], [-0.752, -6.705, 6.407], [1.065, -2.866, 6.407], [-3.898, -2.866, 6.407], [4.211, -6.705, 6.407], [0.201, -4.809, 6.519], [-4.762, -4.809, 6.519], [3.347, -8.648, 6.519], [-1.616, -8.648, 6.519], [-2.34, -5.95, 7.386], [-0.522, -2.111, 7.386], [0.806, -9.79, 7.386], [2.624, -5.95, 7.386], [0.314, -7.211, 8.244], [2.132, -3.372, 8.244], [-2.832, -3.372, 8.244], [5.278, -7.211, 8.244], [-0.308, -4.564, 9.161], [-5.272, -4.564, 9.161], [2.838, -8.403, 9.161], [-2.126, -8.403, 9.161], [-1.33, -6.432, 9.241], [0.487, -2.593, 9.241], [-4.476, -2.593, 9.241], [3.633, -6.432, 9.241], [1.153, -7.596, 10.17], [2.971, -3.756, 10.17], [-1.993, -3.756, 10.17], [6.117, -7.596, 10.17], [1.974, -5.634, 10.222], [-2.989, -5.634, 10.222], [-1.172, -1.795, 10.222], [0.157, -9.474, 10.222], [-0.554, -6.802, 11.166], [1.299, -2.925, 11.157], [-3.657, -2.969, 11.152], [4.409, -6.808, 11.168], [-0.932, -4.249, 11.983], [-5.969, -4.236, 12.07], [2.154, -8.089, 12.034], [-2.869, -8.068, 12.055], [1.365, -5.319, 12.892], [-3.47, -5.337, 12.919], [-1.789, -1.508, 12.966], [-0.551, -9.198, 12.859], [0.462, -7.299, 12.914], [2.257, -3.38, 12.978], [-2.557, -3.465, 12.941], [5.406, -7.293, 12.997], [-0.724, -5.466, 15.652], [0.832, -1.524, 15.596], [0.625, -9.789, 15.429], [3.473, -5.358, 15.619], [-1.112, -6.5, 13.965], [0.644, -2.551, 13.92], [-4.311, -2.737, 13.773], [3.718, -6.529, 13.973], [1.231, -7.983, 14.711], [-3.687, -7.417, 14.819], [-1.612, -3.856, 14.79], [-6.819, -3.716, 14.845], [1.251, -5.518, 15.559], [-4.061, -4.635, 15.612], [-2.713, -1.376, 15.536], [-1.338, -8.84, 15.422], [2.439, -16.378, 17.479], [0.48, -12.959, 17.532], [-0.228, -15.576, 17.54], [-1.023, -18.279, 17.237], [-1.238, -9.486, 17.74], [-2.028, -12.104, 17.546], [-2.83, -14.883, 17.369], [3.169, -13.759, 17.45], [-4.69, -11.403, 17.361], [1.373, -10.21, 17.276], [4.119, -15.386, 19.419], [2.267, -11.944, 19.337], [1.477, -14.658, 19.363], [0.726, -17.335, 19.359], [0.466, -8.424, 19.35], [-0.29, -11.224, 19.43], [-1.159, -13.871, 19.428], [-1.911, -16.581, 19.347], [-2.998, -10.46, 19.399], [-3.765, -13.131, 19.334], [2.414, -16.375, 21.264], [0.575, -12.92, 21.264], [-0.201, -15.608, 21.264], [-0.976, -18.295, 21.264], [-1.263, -9.465, 21.264], [-2.039, -12.152, 21.264], [-2.815, -14.84, 21.264], [3.19, -13.688, 21.264], [-4.654, -11.384, 21.264], [1.351, -10.233, 21.264], [4.109, -15.416, 23.181], [2.271, -11.96, 23.181], [1.495, -14.648, 23.181], [0.719, -17.335, 23.181], [0.432, -8.505, 23.181], [-0.344, -11.192, 23.181], [-1.12, -13.88, 23.181], [-1.896, -16.568, 23.181], [-2.959, -10.425, 23.181], [-3.735, -13.112, 23.181]]}, "structure_relaxed_by_DFT": {"cell_angstrom": [[-6.781, -3.839, 0.0], [6.292, -7.678, 0.0], [0.0, 0.0, 28.681]], "elements": ["Mo", "Mo", "Mo", "Mo", "N", "N", "N", "N", "N", "N", "N", "N", "Mo", "Mo", "Mo", "Mo", "Mo", "Mo", "Mo", "Mo", "Mo", "Mo", "Mo", "Mo", "Mo", "Mo", "Mo", "Mo", "N", "N", "N", "N", "N", "N", "N", "N", "Mo", "Mo", "Mo", "Mo", "Mo", "Mo", "Mo", "Mo", "Mo", "Mo", "Mo", "Mo", "Mo", "Mo", "Mo", "Mo", "N", "N", "N", "N", "N", "N", "N", "N", "Mo", "Mo", "Mo", "Mo", "Mo", "Mo", "Mo", "Mo", "Mo", "Mo", "Mo", "Mo", "Ir", "Ir", "Ir", "Ir", "Ir", "Ir", "Ir", "Ir", "Ir", "Ir", "Ir", "Ir", "Ir", "Ir", "Ir", "Ir", "Ir", "Ir", "Ir", "Ir", "Ir", "Ir", "Ir", "Ir", "Ir", "Ir", "Ir", "Ir", "Ir", "Ir", "Ir", "Ir", "Ir", "Ir", "Ir", "Ir", "Ir", "Ir", "Ir", "Ir"], "positions_angstrom": [[0.931, -7.499, 5.693], [2.749, -3.659, 5.693], [-2.215, -3.659, 5.693], [5.895, -7.499, 5.693], [1.841, -5.582, 5.5], [-3.122, -5.582, 5.5], [-1.305, -1.743, 5.5], [0.024, -9.421, 5.5], [-0.752, -6.705, 6.407], [1.065, -2.866, 6.407], [-3.898, -2.866, 6.407], [4.211, -6.705, 6.407], [0.201, -4.809, 6.519], [-4.762, -4.809, 6.519], [3.347, -8.648, 6.519], [-1.616, -8.648, 6.519], [-2.34, -5.95, 7.386], [-0.522, -2.111, 7.386], [0.806, -9.79, 7.386], [2.624, -5.95, 7.386], [0.314, -7.211, 8.244], [2.132, -3.372, 8.244], [-2.832, -3.372, 8.244], [5.278, -7.211, 8.244], [-0.308, -4.564, 9.161], [-5.272, -4.564, 9.161], [2.838, -8.403, 9.161], [-2.126, -8.403, 9.161], [-1.33, -6.432, 9.241], [0.487, -2.593, 9.241], [-4.476, -2.593, 9.241], [3.633, -6.432, 9.241], [1.153, -7.596, 10.17], [2.971, -3.756, 10.17], [-1.993, -3.756, 10.17], [6.117, -7.596, 10.17], [1.974, -5.634, 10.222], [-2.989, -5.634, 10.222], [-1.172, -1.795, 10.222], [0.157, -9.474, 10.222], [-0.545, -6.794, 11.175], [1.329, -2.916, 11.169], [-3.662, -2.977, 11.119], [4.406, -6.811, 11.145], [-0.938, -4.263, 11.987], [-5.94, -4.246, 12.04], [2.166, -8.103, 12.033], [-2.865, -8.066, 12.043], [1.353, -5.333, 12.852], [-3.434, -5.351, 12.904], [-1.755, -1.541, 12.904], [-0.556, -9.186, 12.804], [0.455, -7.302, 12.911], [2.289, -3.396, 13.011], [-2.577, -3.455, 12.925], [5.421, -7.295, 12.93], [-0.541, -5.199, 15.741], [0.836, -1.474, 15.517], [0.64, -9.85, 15.424], [3.436, -5.308, 15.492], [-1.034, -6.423, 14.062], [0.635, -2.635, 13.916], [-4.344, -2.701, 13.724], [3.67, -6.613, 13.868], [1.151, -7.997, 14.723], [-3.614, -7.242, 14.886], [-1.674, -3.782, 14.789], [-6.839, -3.695, 14.759], [1.411, -5.6, 15.539], [-4.09, -4.55, 15.573], [-2.676, -1.294, 15.456], [-1.39, -8.866, 15.312], [2.499, -16.36, 17.429], [0.485, -12.952, 17.455], [-0.276, -15.49, 17.278], [-1.02, -18.388, 16.939], [-1.226, -9.492, 17.628], [-2.015, -12.101, 17.465], [-2.835, -14.844, 17.334], [3.209, -13.728, 17.36], [-4.668, -11.388, 17.309], [1.393, -10.165, 17.283], [4.148, -15.369, 19.297], [2.28, -11.932, 19.228], [1.495, -14.655, 19.248], [0.734, -17.318, 19.25], [0.481, -8.431, 19.248], [-0.276, -11.209, 19.321], [-1.119, -13.899, 19.309], [-1.88, -16.565, 19.225], [-2.974, -10.446, 19.301], [-3.735, -13.108, 19.255], [2.437, -16.364, 21.145], [0.598, -12.909, 21.145], [-0.178, -15.596, 21.145], [-0.954, -18.284, 21.145], [-1.24, -9.453, 21.145], [-2.016, -12.141, 21.145], [-2.792, -14.828, 21.145], [3.213, -13.676, 21.145], [-4.631, -11.373, 21.145], [1.374, -10.221, 21.145], [4.132, -15.404, 23.062], [2.294, -11.949, 23.062], [1.518, -14.636, 23.062], [0.742, -17.324, 23.062], [0.455, -8.494, 23.062], [-0.321, -11.181, 23.062], [-1.097, -13.868, 23.062], [-1.873, -16.556, 23.062], [-2.936, -10.413, 23.062], [-3.712, -13.101, 23.062]]}, "notes_on_the_results": {"warnings": ["This interface has reacted: the film has pulled 1 Mo out of place, breaking each one's shortest bond to the ceramic. So these works are not those of an intact interface.", "By PET-MAD's energies of known phases, these two would react, by 0.24 eV an atom. This is their contact before any new phase has grown."]}, "run_times": ["search of a film's placings with PET-MAD (112 atoms): 133 s on 16 vCPUs (AMD EPYC).", "r²SCAN+rVV10 relaxation of a slab, 5 runs (40 to 112 atoms): 39 to 1,549 s each on 16 vCPUs (AMD EPYC)."]}